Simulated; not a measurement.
{"formula": "As2TeSe2", "space_group": "C2/m", "property": "Seebeck coefficient against doping and temperature", "of": {"carriers": "electrons"}, "method": {"name": "Boltzmann equation at a constant relaxation time, on HSE06's bands with spin–orbit coupling, as our own script fitted them to its levels and r²SCAN's", "program": "The DFT code and BoltzTraP2 26.3.1", "known_error": "In our tests on 16 doped crystals with gaps under 1 eV in r²SCAN, it missed 66 measured coefficients by 20 μV/K in the median, and nine in ten by under 70. Our checks add no k-points between the lines that a note describes, so a value can occasionally be off by several times what they show, above all where many bands cross near an edge, as in a supercell."}, "notes": ["Each mass is that of one parabolic band with as many electrons and the same conductivity or Seebeck coefficient. Those are of the electrons alone, and count the undoped crystal's own among them.", "While one sign of carrier conducts, the coefficient depends on how the relaxation time changes with energy, and not on its length. The second set of values has scattering in proportion to the density of states, which in doped crystals missed measurements by more, nearly always falling short, and sometimes had the wrong sign.", "Doping only moves the Fermi level in the static crystal's bands, which is crude at 10²¹ per cm³. Phonon drag and polarons are left out, and whether the crystal can be so doped or so heated isn't calculated.", "The remaining notes are on the crystal's structure and ground state.", "Without spin–orbit coupling, a narrow gap in r²SCAN+rVV10 of a compound of Sb, Te, Hg or Tl can be too wide as well as too narrow."], "caution": "Some of these results are doubtful; see the notes after them.", "structure": {"cell": {"a": 14.327, "b": 3.842, "c": 9.507, "beta": 94.86}, "sites": [["As", "4i", 0.1178, 0, 0.4333], ["As", "4i", 0.2952, 0, 0.8632], ["Te", "4i", 0.4738, 0, 0.7213], ["Se", "4i", 0.1373, 0, 0.9653], ["Se", "4i", 0.2662, 0, 0.3298]], "relaxed_in": "r²SCAN+rVV10", "starting_structure": "a calculated one, made by putting other elements into a structure from the Materials Project or the Crystallography Open Database and relaxing it with the learned potential PET-OMat"}, "values": {"net_doping_per_cm3": [1e+18, 1e+19, 1e+20, 1e+21], "seebeck_coefficient_microvolt_per_K": {"300 K": [-404, -210, -60, -38], "600 K": [-486, -290, -118, -70], "900 K": [-507, -351, -174, -96]}, "seebeck_coefficient_with_scattering_by_density_of_states_microvolt_per_K": {"300 K": [-371, -178, -26, 13], "600 K": [-440, -243, -63, 19], "900 K": [-469, -287, -99, 14]}, "seebeck_coefficient_by_axis_microvolt_per_K": {"best conducting": {"300 K": [-405, -212, -63, -19], "600 K": [-488, -292, -117, -42], "900 K": [-518, -346, -164, -66]}, "second": {"300 K": [-399, -205, -48, -55], "600 K": [-473, -277, -102, -95], "900 K": [-488, -340, -169, -122]}, "third": {"300 K": [null, -247, -115, -67], "600 K": [-594, -400, -234, -110], "900 K": [-474, -502, -310, -142]}}, "conductivity_over_relaxation_time_1e18_per_ohm_m_s": {"300 K": [0.14, 1.4, 12, 60], "600 K": [0.13, 1.3, 11, 59], "900 K": [0.12, 1.1, 9.5, 56]}, "conductivity_over_relaxation_time_by_axis_1e18_per_ohm_m_s": {"best conducting": {"300 K": [0.28, 2.8, 25, 93], "600 K": [0.25, 2.5, 22, 91], "900 K": [0.24, 2.1, 19, 87]}, "second": {"300 K": [0.14, 1.4, 10, 62], "600 K": [0.12, 1.2, 9.0, 60], "900 K": [0.11, 0.93, 7.8, 57]}, "third": {"300 K": [null, 0.059, 0.86, 25], "600 K": [0.0084, 0.087, 1.2, 25], "900 K": [0.017, 0.14, 1.7, 25]}}, "undoped_seebeck_coefficient_microvolt_per_K": {"600 K": -486, "900 K": -363}, "undoped_seebeck_coefficient_with_scattering_by_density_of_states_microvolt_per_K": {"600 K": -710, "900 K": -509}, "undoped_seebeck_coefficient_by_axis_microvolt_per_K": {"best conducting": {"600 K": -681, "900 K": -481}, "second": {"600 K": -365, "900 K": -298}, "third": {"600 K": 568, "900 K": 210}}, "undoped_conductivity_over_relaxation_time_1e18_per_ohm_m_s": {"600 K": 0.0013, "900 K": 0.046}, "undoped_conductivity_over_relaxation_time_by_axis_1e18_per_ohm_m_s": {"best conducting": {"600 K": 0.0023, "900 K": 0.083}, "second": {"600 K": 0.0013, "900 K": 0.042}, "third": {"600 K": 0.00028, "900 K": 0.012}}, "undoped_carriers_of_each_sign_per_cm3": {"600 K": 8000000000000000.0, "900 K": 3.4e+17}, "fermi_level_above_the_conduction_band_bottom_eV": {"300 K": [-0.06, 0.01, 0.14, 0.46], "600 K": [-0.17, -0.05, 0.12, 0.44], "900 K": [-0.31, -0.13, 0.08, 0.41]}, "conductivity_mass_in_electron_masses": {"300 K": [0.2, 0.2, 0.24, 0.47], "600 K": [0.22, 0.22, 0.26, 0.48], "900 K": [0.26, 0.26, 0.3, 0.5]}, "seebeck_mass_in_electron_masses": {"300 K": [0.5, 0.49, 0.44, 1.3], "600 K": [0.47, 0.47, 0.47, 1.2], "900 K": [0.51, 0.51, 0.55, 1.1]}, "highest_power_factor_over_relaxation_time_1e10_W_per_m_K2_s": {"300 K": 8.7, "600 K": 28, "900 K": 52}, "doping_at_that_power_factor_per_cm3": {"300 K": 1e+21, "600 K": 1e+21, "900 K": 1e+21}, "seebeck_coefficient_at_that_power_factor_microvolt_per_K": {"300 K": -38, "600 K": -70, "900 K": -96}, "with_a_coefficient_of_at_least_100_microvolt_per_K": {"highest_power_factor_over_relaxation_time_1e10_W_per_m_K2_s": {"300 K": 6.8, "600 K": 16, "900 K": 48}, "doping_at_that_power_factor_per_cm3": {"300 K": 2e+19, "600 K": 6e+19, "900 K": 8e+20}, "seebeck_coefficient_at_that_power_factor_microvolt_per_K": {"300 K": -154, "600 K": -154, "900 K": -100}}, "gap_of_these_bands_eV": 0.91}, "ground_state": {"method": "r²SCAN+rVV10", "program": "dft", "energy_above_hull_meV_per_atom": 2, "magnetic_order": "none"}, "notes_on_the_results": {"notes": ["The bands are r²SCAN's, corrected by a fit to HSE06's own levels at 51 k-points. Near the edges the fit misses a point that is left out of it by about 8 meV, on average.", "The bands have a gap of 0.91 eV, against a gap of 0.67 eV in r²SCAN with spin–orbit coupling. HSE06 was made self-consistent on a thin k-mesh, which can widen a narrow gap by about 0.05 eV.", "Within 0.3 eV of their bottom, the conduction bands have minima at the zone-boundary point k = (1, 0, −0.5) (one valley). Here k is in the reciprocal axes of the conventional cell. Valleys with a barrier of under 15 meV between them count as one. Where two bands cross, the interpolation can make the crossing look like a valley.", "The sums count the calculated bands' states within 1.2 eV of the band edges, with BoltzTraP2's limit on the Fermi function's argument (fd._FD_XMAX) set to 60. For the second set, our script finds the mean squared velocity at each energy in bins of 0.005 meV, on up to eight randomly shifted k-meshes.", "BoltzTraP2 interpolated the bands from 2,462 k-points that symmetry leaves distinct, and misses further points near the edges by about 1 meV. The crystal's lattice planes lie up to 9.5 Å apart, so each k-point near a band edge was put on a line of 12 across the zone, at right angles to those planes. As a check, the sums were repeated with lines of half as many, and with a Fourier series that is smoother from one line to the next, each time with other random shifts. That changes the given tables of Seebeck coefficients and conductivities by 3% or less, with a coefficient's size taken as at least 86 μV/K and at most 500. The values along an axis are null wherever it conducts under 2% as well as the best, since the fit's errors of a few meV can exceed the bands' own dispersion along it.", "The undoped crystal's own electrons and holes change the coefficient by 10 μV/K or more up to 10¹⁸ per cm³ at 900 K, and the second set's often at heavier doping and lower temperature too. Those values hang on the gap, and on giving electrons and holes the same relaxation time.", "The undoped values hang on the gap, and the coefficient above all on the assumption that electrons and holes have the same relaxation time. At 600 K they hold only for a perfect crystal, since a real one's defects can outnumber so few carriers. At 300 K so few carriers cross the gap that they aren't given.", "The values without an axis are for grains of all orientations side by side. In so low a symmetry the axes are the conductivity's principal ones, which are found anew at each doping and temperature. It can conduct under 5% as well along the third as it does at best, so the coefficient there is of little use, and a few carriers of the other sign can set it.", "The highest power factor is sought among the dopings of 10¹⁷ to 10²¹ per cm³ that give the coefficient the carriers' own sign, and leave the Fermi level within 0.5 eV of the gap. At 300, 600 and 900 K it is still rising at one of those limits. At 300, 600 and 900 K its coefficient is under 100 μV/K in size, so the carriers' own conduction of heat would leave a poor thermoelectric."]}, "run_times": {"this_property": ["r²SCAN single point, 2 runs (10 atoms): 8 s (40 k-points) and 13 s (144 k-points) on 4 vCPUs (AMD EPYC).", "r²SCAN single point with band energies (10 atoms, 108 k-points, bands at 158 k-points): 12 s on 16 vCPUs (AMD EPYC).", "r²SCAN single point with band energies, 3 runs (10 atoms, 108 k-points): from 11 s (bands at 11 k-points) to 15 s (bands at 27 k-points) on 4 vCPUs (AMD EPYC), summing to 39 s.", "r²SCAN+SOC single point with band energies, 32 runs (10 atoms, 80 k-points): from 16 s (bands at 10 k-points) to 3.0 min (bands at 95 k-points) on 16 vCPUs, summing to 37 min.", "Gaussian-process model of a hybrid's correction to the bands, 4 runs: 2 s each on 4 vCPUs (AMD EPYC), summing to 8 s.", "HSE06+SOC single point with band energies, 6 runs (10 atoms, 25 k-points, light settings): from 73 s (bands at 6 k-points) to 85 s (bands at 9 k-points) on 32 vCPUs (AMD EPYC), summing to 7.8 min.", "BoltzTraP2, band interpolation and Boltzmann transport (10 atoms, 9 bands, 2,462 irreducible k-points): 77 s on 16 vCPUs (AMD EPYC).", "BoltzTraP2, band interpolation and Boltzmann transport, 2 runs (10 atoms, 9 bands): 69 s (2,140 irreducible k-points) and 72 s (2,462 irreducible k-points) on 4 vCPUs (AMD EPYC).", "BoltzTraP2, band interpolation and search for valleys (10 atoms, 9 bands, 760 irreducible k-points): 24 s on 4 vCPUs (AMD EPYC).", "Together these used 15 vCPU-hours."]}}